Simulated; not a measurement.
{"title": "Diffusion of Os through PtAl₂, by Al vacancies", "series": ["Guests in PtAl₂, on the Al site", "Os in intermetallic compounds, on a host atom's site"], "method": "Plane-wave PAW DFT in our DFT code, in a neutral periodic cell of the ideal crystal, of fixed size, at 0 K, with no zero-point energy or spin–orbit coupling. The learned potential PET-OMat-S 1.0 proposed starting structures, and gives none of the values. r²SCAN relaxed them with quicker settings: a 2×2×2 k-mesh, a smearing of 0.2 eV, coarser grids, larger cores for a host's late metals, and plane waves that fade out around 390 eV. r²SCAN's energies are single points at those structures, on a 6×6×6 mesh (interpolated from a coarser one) with that cutoff at 570 eV and a search for lower electronic and magnetic states, and are extrapolated from a smearing of 0.1 eV to none. PBEsol, RPBE and optB86b-vdW gave single points on the coarse mesh, with spin only where r²SCAN has moments and with those structures stretched to each one's own lattice, and take r²SCAN's correction for the mesh.", "search": "The potential found 22 forms and tried 117 paths between them. r²SCAN then made 21 relaxations, screened the saddles that could matter by single points, and made 19 climbing-image elastic bands, from bent starts. No saddle's vibrations were calculated. The search allows one vacancy, within 5.4 Å of the guest, and at most one host atom on a wrong site, so it leaves out clusters of vacancies. This is diffusion through the perfect lattice, while in a real film grain boundaries are often much faster.", "definitions": "The migration barrier is the highest saddle of the lowest path found on which the guest can travel without end, over the defect's lowest form. The pair has to travel as a whole, so the vacancy must also get round the guest, or leave it and come back. A binding energy is positive where the two attract. The activation energies are the highest saddle over the lone guest on its site, with and without the cost of making the vacancy, and hold at low temperature while few guests are paired. But where a vacancy costs less than the binding energy, most guests on these sites are paired in equilibrium, so the one with equilibrium vacancies counts from the pair, and equals the migration barrier. Clusters aren't allowed for. A guest that prefers another sort of site has to pay that difference too. A removed host atom goes to a reservoir at either of two limits. Each is where the host meets that pure element (face-centred cubic Pt; face-centred cubic Al) or, if that comes first, where the other element's vacancies cost nothing. Each method has its own limits, which are named as in r²SCAN. These are outer bounds, which ignore antisites, the host's other compounds and any that the guest would form. A relaxation volume is by how much the defect would swell a free crystal, and directions are on the conventional cell's three axes.", "known_errors": "Against measurements, the main method's activation energies with equilibrium vacancies, taken at a pure element's chemical potential or midway between the two and not at these records' narrower limits, were 51% off on average (2.25 eV, and at worst 101% too high, for Mo in MoSi₂) for 10 cases in TiC, ZrC, NbC, NiAl, MoSi₂, TiSi₂, CoSi₂ and TiN, and 9 were too high. That misses our mark for the values. The other functionals erred alike. The cell's size and the search's limits explain a part. The rest, which wasn't tested, is probably that real samples are off stoichiometry, and diffuse by clusters of defects or along boundaries. So diffusion in a real film may be many decades faster. The barrier wasn't checked apart from the other terms. In tests, a final mesh 1.6 times as dense moved 9 barriers by 0.01 eV on average (0.4% of their size, and 0.03 eV at most), and 21 vacancies' formation energies by 0.03 eV on average (1.4% of their size, and 0.13 eV at most). Cells of twice the size moved 14 barriers by 0.09 eV on average (3.0% of their size, and 0.39 eV at most), and 12 vacancies' formation energies by 0.07 eV on average (2.3% of their size, and 0.29 eV at most). VASP in our DFT code's place moved 7 barriers by 0.01 eV on average (0.3% of their size, and 0.02 eV at most), and 4 vacancies' formation energies by 0.01 eV on average (0.3% of their size, and 0.02 eV at most). The search can miss a lower path or form. Of 53 routes that a test searched again, twice as hard and with other potentials, 4 ended with a saddle or a resting form over 0.1 eV lower, and 2 with one that much higher, by up to 23% of the barrier. Binding energies are less sure in proportion. The denser mesh moved 7 of them by 0.03 eV on average (9% of their size, and 0.06 eV at most), and the larger cells moved 10 by 0.04 eV (10%, and 0.14 eV at most).", "host": {"name": "PtAl₂", "structure": "fluorite", "space_group": "Fm-3m (225)", "r²SCAN lattice constants, Å": [5.906, 5.906, 5.906], "r²SCAN bulk modulus, GPa": 141, "supercell": "96 sites, at least 11.81 Å from their images", "formation energy, eV per atom": {"r²SCAN": -0.97, "PBEsol": -0.87, "RPBE": -0.88, "optB86b-vdW": -0.88}, "r²SCAN mean Bader charges, e": {"Pt": -4.03, "Al": 2.02}, "r²SCAN chemical potentials, in eV from the pure elements'": {"Pt-rich": {"Pt": 0.0, "Al": -1.45}, "Al-rich": {"Pt": -2.9, "Al": 0.0}}}, "values": {"migration barrier, eV": {"r²SCAN": 2.71, "PBEsol": 2.34, "RPBE": 2.41, "optB86b-vdW": 2.41}, "vacancy's formation energy, eV": {"against pure Al": {"r²SCAN": 2.47, "PBEsol": 2.51, "RPBE": 2.12, "optB86b-vdW": 2.34}, "Pt-rich": {"r²SCAN": 1.02, "PBEsol": 1.21, "RPBE": 0.8, "optB86b-vdW": 1.01}, "Al-rich": {"r²SCAN": 2.47, "PBEsol": 2.51, "RPBE": 2.12, "optB86b-vdW": 2.34}}, "activation energy with equilibrium vacancies, eV": {"Pt-rich": {"PBEsol": 2.67, "RPBE": 2.41, "optB86b-vdW": 2.56}, "Al-rich": {"PBEsol": 3.96, "RPBE": 3.59, "optB86b-vdW": 3.88}}, "r²SCAN binding energy of a pair 5.11 Å apart, partly with the quicker settings, eV": 0.08, "the path's highest hop that moves the guest": {"in which": "the guest moves 2.5 Å", "its top over the lowest pair, eV": {"r²SCAN": 2.71, "PBEsol": 2.54, "RPBE": 2.41, "optB86b-vdW": 2.41}}, "directions": "That barrier is for travel in all three dimensions."}, "rates": {"about": "Each is log₁₀ of a rate in s⁻¹, as ν exp(−E/kT) with that functional's energy. ν is 3.2 THz, the frequency in a sine-shaped well of the limiting hop's r²SCAN height, length and mass. That leaves out the entropy and the number of equivalent hops, which can add two or more decades, and an error of 0.1 eV is 0.75 decades at 400 °C.", "one pair's passages over the highest saddle": {"100 °C": {"r²SCAN": -24.1, "PBEsol": -19.1, "RPBE": -20.0, "optB86b-vdW": -20.1}, "400 °C": {"r²SCAN": -7.8, "PBEsol": -5.0, "RPBE": -5.5, "optB86b-vdW": -5.6}, "800 °C": {"r²SCAN": -0.2, "PBEsol": 1.5, "RPBE": 1.2, "optB86b-vdW": 1.2}}}, "the lowest form, in r²SCAN": {"form": "The guest lies off the sites, 2.52 Å from the nearest. Empty sites: Al (2.6 Å from the guest), Al (6.5 Å from the guest).", "guest's nearest atoms' distances, Å": {"Al": [2.56, 2.58, 2.58, 2.58, 2.59, 2.59, 2.59], "Pt": [2.93, 2.94, 2.94, 2.95, 2.96, 2.96]}, "guest's Bader charge, e": -2.18, "guest's Bader volume, Å³": 23.8, "guest's moment, μB": 0.0, "relaxation volume, Å³": -9.1, "atoms around the guest (x y z from it, Å)": "Al 1.48 1.48 -1.47; Al 1.49 1.49 1.49; Al 1.47 -1.52 -1.48; Al -1.52 1.47 -1.48; Al 1.45 -1.52 1.52; Al -1.52 1.44 1.52; Al -1.52 -1.52 -1.46; Pt -0.07 -2.93 0.06; Pt -2.93 -0.07 0.06; Pt -0.04 -0.04 2.94; Pt -0.02 -0.02 -2.95; Pt -0.05 2.96 0.02; Pt 2.96 -0.05 0.02"}, "the highest saddle, in r²SCAN": {"on a hop in which": "the guest moves 2.5 Å", "guest's nearest atoms' distances, Å": {"Pt": [2.54, 2.55, 2.57], "Al": [2.56, 2.56, 2.58, 3.17, 3.21]}, "guest's Bader charge, e": -1.07, "guest's Bader volume, Å³": 25.1, "guest's moment, μB": 0.54, "relaxation volume, Å³": -1.9, "atoms around the guest (x y z from it, Å)": "Pt -0.83 2.26 -0.81; Pt 2.26 -0.86 -0.82; Al 0.69 0.67 -2.37; Al -2.38 0.61 0.72; Pt -0.86 -0.88 2.26; Al 0.64 -2.39 0.72; Al -2.23 0.57 -2.19; Al 0.59 -2.26 -2.21"}, "path": {"about": "Energies here are r²SCAN's with the quicker settings, over form A, which is the lowest with the final ones. These hops can be repeated without end, and each round advances the guest by 2.95 Å along [0 0 1] on average.", "forms": {"A": {"energy, eV": 0.0, "form": "The guest lies off the sites, 2.52 Å from the nearest. Empty sites: Al (2.6 Å from the guest), Al (6.5 Å from the guest)."}, "B": {"energy, eV": 0.04, "form": "The guest lies off the sites, 2.54 Å from the nearest. Empty sites: Al (2.6 Å from the guest), Al (4.9 Å from the guest)."}, "C": {"energy, eV": 0.11, "form": "The guest lies off the sites, 2.54 Å from the nearest. Empty sites: Al (2.6 Å from the guest), Al (4.9 Å from the guest)."}, "D": {"energy, eV": 0.19, "form": "The guest lies off the sites, 2.53 Å from the nearest. Empty sites: Al (2.6 Å from the guest), Al (4.9 Å from the guest)."}, "E": {"energy, eV": 0.09, "form": "The guest lies off the sites, 2.55 Å from the nearest. Empty sites: Al (2.5 Å from the guest), Al (2.5 Å from the guest)."}, "F": {"energy, eV": 0.88, "form": "The guest is on a site of Al, 0.05 Å from its centre. Empty site: Al (4.1 Å from the guest)."}, "G": {"energy, eV": 1.08, "form": "The guest is on a site of Al, 0.01 Å from its centre. Empty site: Al (3.0 Å from the guest)."}}, "hops": [{"from": "A", "to": "B", "in which": "an atom of Al moves 2.92 Å", "top, eV": 1.06}, {"from": "B", "to": "C", "in which": "an atom of Al moves 2.86 Å", "top, eV": 0.97}, {"from": "C", "to": "D", "in which": "an atom of Al moves 2.64 Å", "top, eV": null, "note": "Its top wasn't converged in DFT, but was judged to lie below the highest."}, {"from": "D", "to": "E", "in which": "an atom of Al moves 2.67 Å", "top, eV": null, "note": "Its top wasn't converged in DFT, but was judged to lie below the highest."}, {"from": "E", "to": "F", "in which": "the guest moves 2.5 Å", "top, eV": 2.68}, {"from": "F", "to": "G", "in which": "an atom of Al moves 2.89 Å", "top, eV": null, "note": "Its top wasn't converged in DFT, but was judged to lie below the highest."}, {"from": "G", "to": "F", "in which": "an atom of Al moves 2.89 Å", "top, eV": null, "note": "Its top wasn't converged in DFT, but was judged to lie below the highest."}, {"from": "F", "to": "E", "in which": "the guest moves 2.5 Å", "top, eV": 2.68}, {"from": "E", "to": "D", "in which": "an atom of Al moves 2.67 Å", "top, eV": null, "note": "Its top wasn't converged in DFT, but was judged to lie below the highest."}, {"from": "D", "to": "C", "in which": "an atom of Al moves 2.64 Å", "top, eV": null, "note": "Its top wasn't converged in DFT, but was judged to lie below the highest."}, {"from": "C", "to": "B", "in which": "an atom of Al moves 2.86 Å", "top, eV": 0.97}, {"from": "B", "to": "A", "in which": "an atom of Al moves 2.92 Å", "top, eV": 1.06}]}, "run_times": ["r²SCAN relaxation of the perfect supercell, in our DFT code (96 atoms): 54 s on 16 vCPUs (Intel Xeon).", "r²SCAN single points at the full cutoff, on the fine mesh with a search for lower electronic states, and on the coarse mesh, in our DFT code, 7 runs (95 to 96 atoms): 28 to 46 s each on one H100.", "single points in PBEsol, RPBE, optB86b-vdW, in our DFT code, 4 runs (95 to 96 atoms): 12 to 33 s each on one H100.", "relaxations of a reference crystal or molecule in each functional, in our DFT code, 8 runs (1 to 3 atoms): 6 to 20 s each on 8 vCPUs (AMD EPYC).", "a search for forms and paths with the learned potential PET-OMat-S 1.0, which only proposes structures (95 atoms): 874 s on 8 vCPUs (Intel Xeon).", "a stretch of the search for the lowest path, which is many r²SCAN relaxations and elastic bands, in our DFT code (95 atoms): 364 s on one H100.", "a search for single sites' forms with the learned potential PET-OMat-S 1.0, which only proposes structures, 2 runs (95 to 96 atoms): 36 to 190 s each on 4 vCPUs (Intel Xeon).", "r²SCAN relaxations of one site, in our DFT code, 2 runs (95 to 96 atoms): 23 to 89 s each on 8 vCPUs (AMD EPYC, AMD EPYC 9755)."]}